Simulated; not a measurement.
{"formula": "Cu2ZnSnS4", "space_group": "Pmn2_1", "property": "Seebeck coefficient against doping and temperature", "of": {"carriers": "holes"}, "method": {"name": "Boltzmann equation at a constant relaxation time, on HSE06's bands with spin–orbit coupling, as our own script fitted them to its levels and r²SCAN's", "program": "The DFT code and BoltzTraP2 26.3.1", "known_error": "In our tests on 16 doped crystals with gaps under 1 eV in r²SCAN, it missed 66 measured coefficients by 20 μV/K in the median, and nine in ten by under 70."}, "notes": ["BoltzTraP2 interpolated the bands from 112 k-points that symmetry leaves distinct, and misses further points near the edges by about 2 meV.", "Each mass is that of one parabolic band with as many holes and the same conductivity or Seebeck coefficient.", "The values without an axis are for grains of all orientations side by side.", "While one sign of carrier conducts, the coefficient depends on how the relaxation time changes with energy, and not on its length. The second set of values has scattering in proportion to the density of states, which in doped crystals missed measurements by more, nearly always falling short, and sometimes had the wrong sign.", "Doping only moves the Fermi level in the static crystal's bands, which is crude at 10²¹ per cm³. Phonon drag and polarons are left out, and whether the crystal can be so doped or so heated isn't calculated.", "The remaining notes are on the crystal's structure and ground state.", "A real form can lie above another if it is made at high pressure or temperature. DFT can also misrank two forms, as r²SCAN puts rutile above anatase, and hcp Co above bcc.", "r²SCAN puts Cu's and Ag's filled d levels too high, so such a compound's gap is typically 0.6 to 1.1 eV too narrow, and can close."], "caution": "Some of these results are doubtful; see the notes after them.", "structure": {"cell": {"a": 7.607, "b": 6.615, "c": 6.304}, "sites": [["Cu", "4b", 0.2508, 0.1683, 0], ["Zn", "2a", 0, 0.3341, 0.4953], ["Sn", "2a", 0, 0.664, 0.9957], ["S", "2a", 0, 0.3177, 0.867], ["S", "2a", 0, 0.671, 0.383], ["S", "4b", 0.2432, 0.1554, 0.3628]], "relaxed_in": "r²SCAN", "starting_structure": "a calculated one from the Materials Project"}, "values": {"net_doping_per_cm3": [1e+18, 1e+19, 1e+20, 1e+21], "seebeck_coefficient_microvolt_per_K": {"300 K": [499, 305, 144, 64], "600 K": [632, 436, 252, 113], "900 K": [704, 510, 318, 150]}, "seebeck_coefficient_with_scattering_by_density_of_states_microvolt_per_K": {"300 K": [425, 232, 75, 32], "600 K": [536, 339, 158, 58], "900 K": [550, 411, 223, 83]}, "seebeck_coefficient_by_axis_microvolt_per_K": {"a": {"300 K": [481, 287, 123, 59], "600 K": [606, 409, 227, 105], "900 K": [684, 489, 298, 142]}, "b": {"300 K": [542, 348, 179, 61], "600 K": [662, 464, 273, 110], "900 K": [716, 522, 326, 147]}, "c": {"300 K": [528, 333, 169, 74], "600 K": [667, 470, 282, 126], "900 K": [730, 537, 342, 163]}}, "conductivity_over_relaxation_time_1e18_per_ohm_m_s": {"300 K": [0.032, 0.32, 2.8, 23], "600 K": [0.027, 0.26, 2.5, 22], "900 K": [0.024, 0.24, 2.3, 21]}, "conductivity_over_relaxation_time_by_axis_1e18_per_ohm_m_s": {"a": {"300 K": [0.064, 0.62, 4.9, 30], "600 K": [0.044, 0.43, 3.9, 29], "900 K": [0.035, 0.35, 3.3, 27]}, "b": {"300 K": [0.015, 0.15, 1.6, 18], "600 K": [0.017, 0.17, 1.7, 17], "900 K": [0.017, 0.17, 1.7, 16]}, "c": {"300 K": [0.018, 0.18, 1.8, 21], "600 K": [0.019, 0.19, 1.9, 21], "900 K": [0.02, 0.2, 2.0, 21]}}, "undoped_seebeck_coefficient_microvolt_per_K": {"900 K": -447}, "undoped_seebeck_coefficient_with_scattering_by_density_of_states_microvolt_per_K": {"900 K": -682}, "undoped_seebeck_coefficient_by_axis_microvolt_per_K": {"a": {"900 K": -356}, "b": {"900 K": -483}, "c": {"900 K": -514}}, "undoped_conductivity_over_relaxation_time_1e18_per_ohm_m_s": {"900 K": 0.0028}, "undoped_conductivity_over_relaxation_time_by_axis_1e18_per_ohm_m_s": {"a": {"900 K": 0.0031}, "b": {"900 K": 0.0022}, "c": {"900 K": 0.003}}, "undoped_carriers_of_each_sign_per_cm3": {"900 K": 2.1e+16}, "fermi_level_below_the_valence_band_top_eV": {"300 K": [-0.09, -0.02, 0.06, 0.22], "600 K": [-0.24, -0.12, 0.01, 0.21], "900 K": [-0.42, -0.24, -0.06, 0.18]}, "conductivity_mass_in_electron_masses": {"300 K": [0.87, 0.89, 1.0, 1.2], "600 K": [1.1, 1.1, 1.1, 1.3], "900 K": [1.2, 1.2, 1.2, 1.3]}, "seebeck_mass_in_electron_masses": {"300 K": [1.0, 1.1, 1.2, 2.2], "600 K": [1.5, 1.5, 1.6, 2.1], "900 K": [1.8, 1.8, 1.8, 2.0]}, "highest_power_factor_over_relaxation_time_1e10_W_per_m_K2_s": {"300 K": 9.5, "600 K": 28, "900 K": 48}, "doping_at_that_power_factor_per_cm3": {"300 K": 9e+20, "600 K": 1e+21, "900 K": 1e+21}, "seebeck_coefficient_at_that_power_factor_microvolt_per_K": {"300 K": 67, "600 K": 115, "900 K": 150}, "with_a_coefficient_of_at_least_100_microvolt_per_K": {"highest_power_factor_over_relaxation_time_1e10_W_per_m_K2_s": {"300 K": 7.4}, "doping_at_that_power_factor_per_cm3": {"300 K": 3e+20}, "seebeck_coefficient_at_that_power_factor_microvolt_per_K": {"300 K": 100}}, "gap_of_these_bands_eV": 1.22}, "ground_state": {"method": "r²SCAN", "program": "dft", "energy_above_hull_meV_per_atom": 10, "magnetic_order": "none"}, "notes_on_the_results": {"notes": ["The bands are r²SCAN's, corrected by a fit to HSE06's own levels at 38 k-points. Near the edges the fit misses a point that is left out of it by about 5 meV, on average.", "The bands have a gap of 1.22 eV, against a gap of 0.39 eV in r²SCAN with spin–orbit coupling.", "Within 0.3 eV of their top, the valence bands have maxima at Γ (one valley), at Γ (one valley, 0.10 eV lower) and at Γ (one valley, 0.15 eV lower).", "At 900 K and light doping, the undoped crystal's own electrons and holes shrink the second set's values, which then hang on the gap.", "The undoped values hang on the gap, and the coefficient above all on the assumption that electrons and holes have the same relaxation time. At 900 K they hold only for a perfect crystal, since a real one's defects can outnumber so few carriers. At 300 and 600 K the gap is too wide for the sums to give them.", "The highest power factor is sought among the dopings of 10¹⁷ to 10²¹ per cm³ that give the coefficient the carriers' own sign, and leave the Fermi level within 0.5 eV of the gap. At 900 K it is still rising at one of those limits. At 300 K its coefficient is under 100 μV/K in size, so the carriers' own conduction of heat would leave a poor thermoelectric.", "The remaining notes are on the crystal's structure and ground state.", "Another structure of this formula, a measured one (COD 4328658) in space group I-4, lies 8 meV per atom below the crystal."]}, "run_times": {"this_property": ["r²SCAN+SOC single point with band energies, 6 runs (16 atoms, 72 k-points): from 31 s (bands at 8 k-points) to 77 s (bands at 72 k-points) on 16 vCPUs (AMD EPYC), summing to 4.8 min.", "Gaussian-process model of a hybrid's correction to the bands, 3 runs: 1 to 2 s each on 4 vCPUs (Intel Xeon), summing to 4 s.", "HSE06+SOC single point with band energies, 5 runs (16 atoms, 3×3×3 k-mesh, bands at 6 k-points, light settings): 2.7 to 3.0 min each on 32 vCPUs (AMD EPYC), summing to 14 min.", "BoltzTraP2, band interpolation and Boltzmann transport (16 atoms, 18 bands, 112 irreducible k-points): 8 s on 4 vCPUs (Intel Xeon).", "BoltzTraP2, band interpolation and search for valleys (16 atoms, 18 bands, 112 irreducible k-points): 5 s on 4 vCPUs (Intel Xeon).", "Together these used 8.8 vCPU-hours."]}}